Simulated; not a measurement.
{"formula": "V6FeRu", "space_group": "Cmmm", "property": "magnetic moments under pressure", "method": {"name": "r²SCAN, from cells of slightly less and more volume with the shape and atoms relaxed, at 0 K", "program": "dft", "known_error": "In our tests of r²SCAN on three strongly magnetic metals, the net moment's fall with pressure was within 12% of the measured one in two of them, but three times too small in YFe₂, and in 29 crystals whose d ln m/d ln V was 1 or more, another meta-GGA found no magnetic order in half, and typically differed by a factor of two in the rest."}, "notes": ["The remaining notes are on the crystal's structure and ground state.", "r²SCAN puts the magnetic metals Cr, Fe and Co too low in energy beside many of their compounds, so one that has been made can seem unstable, most of all where that element is among its competing phases.", "r²SCAN can give a metal moments that are too large, or that the real one lacks, and can choose the wrong order."], "structure": {"cell": {"a": 5.881, "b": 8.353, "c": 4.17}, "sites": [["V", "4e", 0.25, 0.25, 0], ["V", "4h", 0.2466, 0, 0.5], ["V", "4j", 0, 0.2479, 0.5], ["Fe", "2a", 0, 0, 0], ["Ru", "2b", 0.5, 0, 0]], "relaxed_in": "r²SCAN", "starting_structure": "a calculated one from the Alexandria database"}, "values": {"log_moment_slope_with_log_volume": 15.2, "hydrostatic_bulk_modulus_GPa": 171}, "ground_state": {"method": "r²SCAN", "program": "dft", "energy_above_hull_meV_per_atom": 28, "magnetic_order": "ferrimagnetic"}, "notes_on_the_results": {"notes": ["With 2% less and more volume (steps of 0.02 in ln V), and the shape and atoms relaxed, in the same magnetic order, the pressure changes by +3.62 and −3.22 GPa, which is a bulk modulus of 171 GPa. Each 1% of volume changes a by 0.36%, b by 0.29% and c by 0.35%.", "The integral of the spin density's size, which is 0.54 μB per atom, changes by −32.50% when squeezed and by +28.21% when stretched, so d ln m/d ln V is 15.18. The net moment changes by −0.099 and +0.086 μB per formula unit."]}, "run_times": {"this_property": ["r²SCAN relaxation in a fixed cell, 10 runs (8 atoms, 864 k-points, spin-polarised): from 12 s (1 step) to 39 s (4 steps) on 16 vCPUs (AMD EPYC), summing to 4.4 min."]}}